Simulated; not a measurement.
{"formula": "ZrRuIrGa", "space_group": "F-43m", "property": "lattice thermal conductivity", "of": {"temperature_K": 600}, "method": {"name": "the phonons' Boltzmann equation with three-phonon, four-phonon and isotope scattering but none by electrons, and wave-like tunnelling between branches, on forces from r²SCAN", "program": "The DFT code, phono3py 4.13 and FourPhonon 1.3, with our own scripts for the force constants", "known_error": "In our test of r²SCAN near 300 K on 44 crystals that are bonded in three dimensions, it lay typically 13% above single crystals' measured values and 50% above polycrystals', and one in ten was off by a factor of 2. None of those was a metal or a magnet, or held hydrogen."}, "notes": ["The crystal is taken as perfectly ordered, and any mixing of its elements on one kind of site, as in a solid solution, would usually lower the conductivity, and greatly if their masses differ widely.", "The conductivity is a mean over directions, for the perfect lattice as it is at 0 K, whether or not that survives to this temperature.", "The force constants were fitted to the forces in 84 randomly displaced supercells, without the long-range forces of Born charges, which need a gap.", "In r²SCAN the crystal has no gap, or one of under 0.1 eV. Heat that electrons carry, which is most of a good metal's, is left out, and so is their scattering of phonons. In our test, InAs, InSb and black phosphorus, whose calculated gaps are under 0.1 eV, came within 13% of their measured conductivities. Cu, TiC and θ-TaN came within 15% of the lattice's part in published calculations that have that scattering, but W was 4 times as high. Al was about 2 to 3.5 times as high as published even without it. TiN, HfN, TaC and NbC, which were checked for their high values, were 4 to 9 times as high as published lattice parts.", "The strongest bonds set the cubic forces' share, which says little of a loosely held atom.", "The carriers' medians are weighted by the heat that each mode carries, and that of the free path needn't be the product of the other two. These medians follow whichever modes still carry the heat, so more scattering can raise them.", "Branches are counted from the lowest at each wavevector.", "The phonons' mesh has 3,375 wavevectors, and a listed mode's share of the heat is that of all its equivalent wavevectors together. The modes nearest Γ also stand for the longer waves that the mesh misses, so their shares, and those of the lowest frequencies, depend on the mesh.", "Tunnelling between branches is in the conductivity, and is left out of the shares of the heat and of the medians.", "The grains' walls are taken to scatter every phonon.", "The heat capacity and the diffusivity too are the vibrations' alone.", "The supercells' electrons are smeared by 0.2 eV, which weakens any anomaly that comes from the Fermi surface.", "Wavevectors q are in the reciprocal axes of the conventional cell.", "The values leave out spin–orbit coupling."], "caution": "The crystal's structure or ground state is in some doubt; see the notes after the results.", "structure": {"cell": {"a": 6.285}, "sites": [["Zr", "4a", 0, 0, 0], ["Ru", "4c", 0.25, 0.25, 0.25], ["Ir", "4d", 0.75, 0.75, 0.75], ["Ga", "4b", 0.5, 0.5, 0.5]], "relaxed_in": "r²SCAN", "starting_structure": "a calculated one from the Open Quantum Materials Database"}, "values": {"conductivity_W_per_m_K": 5.4, "isotopically_pure_conductivity_W_per_m_K": 5.5, "conductivity_in_100_nm_grains_W_per_m_K": 4.3, "frequency_below_which_heat_is_carried_in_100_nm_grains_cm-1": {"50%": 92, "90%": 174}, "percent_of_heat_by_the_lowest_three_branches_in_100_nm_grains": 73, "lattice_thermal_diffusivity_mm2_per_s": 2.1, "isochoric_heat_capacity_MJ_per_m3_K": 2.63, "heat_carriers": {"median_free_path_nm": 16, "median_speed_km_per_s": 2.5, "median_lifetime_ps": 6.1, "percent_of_heat_capacity_that_carries_half_the_heat": 2.6}, "frequency_below_which_heat_is_carried_cm-1": {"50%": 82, "90%": 168}, "percent_of_heat_by_frequency_cm-1": {"0 to 20": 4, "20 to 40": 13, "40 to 60": 10, "60 to 80": 19, "80 to 100": 15, "100 to 120": 12, "120 to 140": 5, "140 to 160": 8, "160 to 180": 7, "180 to 200": 2, "over 200": 4}, "percent_of_heat_by_branch": {"1": 23, "2": 23, "3": 32, "4": 3, "5": 4, "6": 2, "7 to 12": 12}, "modes_that_carry_the_most_heat": [{"branch": 3, "at": "q = (1/5, 1/15, 1/15)", "equivalent_wavevectors": 24, "frequency_cm-1": 61, "speed_km_per_s": 4.9, "lifetime_ps": 13, "percent_of_heat": 3.5}, {"branch": 3, "at": "q = (1/15, 1/15, 1/15)", "equivalent_wavevectors": 8, "frequency_cm-1": 33, "speed_km_per_s": 5.3, "lifetime_ps": 22, "percent_of_heat": 3.3}, {"branch": 3, "at": "q = (2/15, 0, 0)", "equivalent_wavevectors": 6, "frequency_cm-1": 37, "speed_km_per_s": 5.1, "lifetime_ps": 27, "percent_of_heat": 2.7}, {"branch": 2, "at": "q = (1/15, 1/15, 1/15)", "equivalent_wavevectors": 8, "frequency_cm-1": 17, "speed_km_per_s": 2.8, "lifetime_ps": 52, "percent_of_heat": 2.2}, {"branch": 1, "at": "q = (1/15, 1/15, 1/15)", "equivalent_wavevectors": 8, "frequency_cm-1": 17, "speed_km_per_s": 2.8, "lifetime_ps": 52, "percent_of_heat": 2.2}, {"branch": 3, "at": "q = (1/5, 1/5, 1/15)", "equivalent_wavevectors": 24, "frequency_cm-1": 80, "speed_km_per_s": 4.6, "lifetime_ps": 9.2, "percent_of_heat": 2.0}, {"branch": 3, "at": "q = (2/15, 2/15, 0)", "equivalent_wavevectors": 12, "frequency_cm-1": 53, "speed_km_per_s": 5.1, "lifetime_ps": 12, "percent_of_heat": 2.0}, {"branch": 3, "at": "q = (4/15, 2/15, 0)", "equivalent_wavevectors": 24, "frequency_cm-1": 80, "speed_km_per_s": 4.5, "lifetime_ps": 9.6, "percent_of_heat": 2.0}], "heat_capacity_weighted_anharmonic_linewidth_percent_of_frequency": 1.1, "cubic_forces_at_classical_thermal_displacements_percent_of_harmonic": 15, "four_phonon_percent_of_heat_carrying_phonons_scattering": 13, "tunnelling_percent_of_conductivity": 2}, "ground_state": {"method": "r²SCAN", "program": "dft", "energy_above_hull_meV_per_atom": 0, "magnetic_order": "none"}, "notes_on_the_results": {"notes": ["The conductivity would be 21% higher without four-phonon scattering, and unchanged in the relaxation-time approximation.", "Our own correction for the longest sound waves, which phono3py's mesh samples poorly, gives 7% of the conductivity.", "By the fitted force constants, the lowest optical mode at Γ is 166 cm⁻¹, with 60% of its kinetic energy on Ga and 38% on Ir; and the lowest mode of the waves that double the cell, at L, is 96 cm⁻¹, moving the atoms mostly across the wavevector, with 70% of its kinetic energy on Ir and 19% on Zr. A mode can be low because its atoms are heavy, so these shares needn't show which atom is held most loosely.", "A separate calculation of its harmonic spectrum, by frozen waves, found no imaginary mode at its own wavevectors.", "The remaining notes are on the crystal's structure and ground state.", "The ground state's bands, in r²SCAN, touch or overlap only slightly, and that functional can close a real gap."]}, "run_times": {"this_property": ["Drawing of randomly displaced supercells: 1 s on 4 vCPUs (AMD EPYC).", "r²SCAN single point, 80 runs: from 12 s (20 atoms, 4×4×4 k-mesh) to 47 s (32 atoms, 96 k-points) on 16 vCPUs, summing to 27 min.", "r²SCAN single point, 8 runs (16 atoms): from 24 s (4×4×4 k-mesh) to 31 s (72 k-points) on 4 vCPUs (AMD EPYC), summing to 3.6 min.", "phono3py and FourPhonon, phonon Boltzmann transport with three-phonon scattering and randomly sampled four-phonon processes, after a fit of force constants to given forces (4 atoms, 3,375 three-phonon q-points): 1.7 min on 16 vCPUs (AMD EPYC).", "Together these used 7.8 vCPU-hours."]}}